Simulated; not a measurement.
{"formula": "SrNiTiS3", "space_group": "P2_1/m", "property": "relaxed structure and formation energy", "method": {"name": "r²SCAN", "program": "dft", "known_error": "On compounds other than oxides and halides in our tests, it missed measured formation enthalpies by 0.06 eV per atom and volumes by 1.6% on average. Its competing phases and elements may have used any of our builds. Put on one zero, their energies agreed within 0.13 meV per atom in nine of ten, but about one magnetic run in fifty ended in another state."}, "notes": ["A learned potential took the relaxation's first steps, and DFT finished it. No distortion of lower symmetry was looked for, except any that an order of spins or orbitals brings, so the crystal may be unstable against one.", "The hull is built from a list of measured and predicted phases of these elements, in the same method. Most of those were relaxed by a learned potential and then loosely by DFT, which in a few left the potential's cell as it was.", "In our tests the cohesive energies of 22 transition metals missed by 0.4 eV per atom on average, and a compound carries its elements' errors in proportion.", "A label such as S1 counts that element's sites, in the structure's order.", "Our list of phases has no other structure of this formula, so none was compared.", "Its gap is called direct or indirect in the zone of the magnetic cell, which is twice as large as the crystal's primitive cell and folds its bands.", "r²SCAN's large moments can open a gap in a chalcogenide or pnictide of Fe, Co or Ni that is really a metal, as FeSe is, though a real gap may also be over twice as wide.", "r²SCAN can choose the wrong magnetic order, or give one to a crystal that really has none."], "caution": "Some of these results are doubtful; see the notes after them.", "values": {"formation_energy_eV_per_atom": -1.592, "energy_above_hull_meV_per_atom": 22, "cohesive_energy_eV_per_atom": 4.92, "band_gap_eV": 0.05, "gap_is_direct": false, "least_direct_gap_eV": 0.1, "density_g_per_cm3": 4.25, "volume_Å3_per_atom": 18.91, "magnetic_order": "antiferromagnetic", "kind_of_order_is_decided_in_this_method": true, "net_moment_μB_per_formula_unit": 0.0, "dimensions_of_bonding": 3, "is_polar": false, "nearest_neighbours_Å": {"Ni–S": 2.22, "Ti–S": 2.35, "Sr–S": 2.93}, "neighbours": {"Sr": "7 S at 2.93 to 3.13 Å", "Ni": "4 S (1 at 2.22, 2 at 2.25 and 1 at 2.38 Å), 2 Ni at 2.61 Å and 2 Ti at 2.78 Å [NiS₄ tetrahedron, angles 101 to 112°]", "Ti": "6 S at 2.35 to 2.58 Å and 2 Ni at 2.78 Å [TiS₆ octahedron, angles 80 to 100°]", "S1": "1 Ni at 2.22 Å, 2 Ti at 2.48 Å and 3 Sr (2 at 2.99 and 1 at 3.13 Å)", "S2": "3 Ti (2 at 2.54 and 1 at 2.58 Å) and 2 Sr at 2.93 Å", "S3": "3 Ni (2 at 2.25 and 1 at 2.38 Å), 1 Ti at 2.35 Å and 2 Sr at 3.02 Å"}, "shortest_distances_of_other_pairs_Å": {"Sr–Ni": 3.4, "Sr–Sr": 3.66, "Ti–Ti": 3.66, "Sr–Ti": 3.87}, "lowest_mixture_of_other_formulas": [{"formula": "NiTiS2", "space_group": "Pnma", "share_of_atoms": 0.667, "formation_energy_eV_per_atom": -1.189, "structure_is_by_analogy": true}, {"formula": "SrS", "space_group": "Fm-3m", "share_of_atoms": 0.333, "formation_energy_eV_per_atom": -2.464, "structure_is_from": "the Materials Project"}], "energy_above_that_mixture_meV_per_atom": 22}, "structure": {"cell": {"a": 7.673, "b": 3.665, "c": 8.507, "beta": 108.41}, "sites": [["Sr", "2e", 0.2194, 0.25, 0.2523], ["Ni", "2e", 0.0941, 0.25, 0.6012], ["Ti", "2e", 0.6943, 0.25, 0.1725], ["S", "2e", 0.1047, 0.25, 0.8645], ["S", "2e", 0.5429, 0.25, 0.8551], ["S", "2e", 0.7714, 0.25, 0.4632]], "relaxed_in": "r²SCAN", "before_relaxation": {"source": "a calculated one from the Alexandria database", "space_group": "P2_1/m", "cell": {"a": 7.666, "b": 3.668, "c": 8.568, "beta": 108.35}, "sites": [["Sr", "2e", 0.2197, 0.25, 0.2534], ["Ni", "2e", 0.0946, 0.25, 0.6019], ["Ti", "2e", 0.6946, 0.25, 0.1725], ["S", "2e", 0.1039, 0.25, 0.8649], ["S", "2e", 0.5438, 0.25, 0.8571], ["S", "2e", 0.7686, 0.25, 0.4621]]}}, "notes_on_the_results": {"notes": ["Through its 7 S, Sr shares faces with 2 Sr, edges with 2 Sr, 3 Ni and 4 Ti, and corners with 3 Ni and 6 Ti. Through its 4 S, Ni shares edges with 3 Sr, 2 Ni and 2 Ti, and corners with 3 Sr, 2 Ni (Ni–S–Ni 109°) and 1 Ti. Through its 6 S, Ti shares edges with 4 Sr, 2 Ni and 4 Ti, and corners with 6 Sr and 1 Ni.", "The formation energy is relative to fcc Sr (ferromagnetic in r²SCAN, unlike the real metal; the moments lower that metal by about 8 meV per Sr atom), ferromagnetic fcc Ni, ω-Ti (lower in r²SCAN than its usual form) and orthorhombic S₈.", "DFT often gives a metal weak moments that the real one lacks, so this one's may not be real."]}, "run_times": {"relaxation_and_ground_state": ["The learned potential PET-OMat, first guess at the structure, which DFT may not use (12 atoms): 11 s on 4 vCPUs (AMD EPYC).", "r²SCAN single point, 2 runs (12 atoms): 14 s (48 k-points, spin-polarised) and 14 s (144 k-points, light settings) on 4 vCPUs (AMD EPYC).", "r²SCAN single point, 31 runs (spin-polarised): from 9 s (12 atoms, 144 k-points, light settings) to 36 s (24 atoms, 210 k-points) on 16 vCPUs (AMD EPYC), summing to 8.6 min.", "r²SCAN relaxation (12 atoms, 168 k-points, spin-polarised, 5 steps): 23 s on 16 vCPUs (AMD EPYC).", "r²SCAN single point (12 atoms, 144 k-points, spin-polarised, light settings): 43 s on 16 vCPUs (AMD EPYC).", "r²SCAN single point with band energies, 3 runs (24 atoms, 210 k-points, spin-polarised): from 33 s (bands at 15 k-points) to 72 s (bands at 178 k-points) on 16 vCPUs (AMD EPYC), summing to 2.5 min.", "Together these used 3.3 vCPU-hours."]}}